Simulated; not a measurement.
{"formula": "LuNiAl", "space_group": "P-62m", "property": "optical response and colour of a metal", "method": {"name": "r²SCAN", "program": "dft", "known_error": "In our tests on 21 metals, its reflectance near 633 nm missed the measured one by 4 percentage points in the median, but by 19 to 28 in copper, TiN and AuAl₂, and in an earlier test by 38 in VN."}, "notes": ["The spectrum is that of independent particles, without local fields or spin–orbit coupling. The free electrons' damping isn't calculated, but taken as 0.1 eV. The transitions between bands are smeared by 0.1 eV, and their lifetimes, which would smooth peaks and dips, are left out.", "A reflectance is a flat surface's at normal incidence, and the colour is that of its mirror reflection in daylight. They and ε are means over polarisations. The film is free-standing and has that mean ε, and the sunlight is AM1.5G. The sphere is far smaller than the wavelength, and a value for a range is a mean over photon energy. The dip is the lowest clear local minimum from 390 to 750 nm, and its place is only rough.", "The lowest plasmon is taken as the first energy at which ε₁ rises through zero with an ε₂ under 2, or under 5 if that zero is sharp. The strongest peak of energy loss can lie far higher. Over 8 eV ε₁ often grazes zero, so the plasmon can be many eV wide, and another zero could have counted. Its energy hasn't been tested against measurement.", "The remaining notes are on the crystal's structure and ground state.", "A real form can lie above another if it is made at high pressure or temperature. DFT can also misrank two forms, as r²SCAN puts rutile above anatase, and hcp Co above bcc."], "caution": "The crystal's structure or ground state is in some doubt; see the notes after the results.", "structure": {"cell": {"a": 6.859, "c": 3.752}, "sites": [["Lu", "3f", 0.4158, 0, 0], ["Ni", "1a", 0, 0, 0], ["Ni", "2d", "1/3", "2/3", 0.5], ["Al", "3g", 0.761, 0, 0.5]], "relaxed_in": "r²SCAN", "starting_structure": "a calculated one from the Materials Project"}, "values": {"unscreened_plasma_energy_of_free_electrons_eV": 4.43, "least_unscreened_plasma_energy_over_polarisations_eV": 3.62, "polarisation_of_plasmon_and_onset": "along c", "lowest_plasmon_eV": 16.15, "interband_onset_eV": null, "reflectance_percent": {"450 nm": 54, "550 nm": 53, "633 nm": 49, "650 nm": 48}, "permittivity_at_633_nm": {"ε1": 3.0, "ε2": 17}, "dip_in_reflectance": {"wavelength_nm": 670, "reflectance_percent": 48}, "interband_ε2": {"0.5 eV": 53, "0.75 eV": 45, "1 eV": 30, "1.25 eV": 23, "1.5 eV": 15, "2 eV": 18, "3 eV": 14, "5 eV": 6.6}, "colour_CIELAB": {"L*": 78, "a*": -4, "b*": -1, "C*": 4}, "sunlight_absorbed_by_an_opaque_piece_percent": 39, "daylight_through_a_10_nm_film_percent": 23, "width_of_hyperbolic_range_eV": 0.0, "absorption_of_a_small_sphere_in_water_um2_per_um3": {"400 to 700 nm": 15, "700 to 1350 nm": 7.0}, "mean_interband_ε2_from_800_to_2500_nm": 32}, "ground_state": {"method": "r²SCAN", "program": "dft", "energy_above_hull_meV_per_atom": 11, "magnetic_order": "none"}, "notes_on_the_results": {"notes": ["The free electrons' plasma energy is 4.43 eV (3.6 across c and 5.7 along c). The plasmon is given for light polarised along c, where the crystal conducts best. That polarisation's ε₁ first rises through zero at 1.48 eV, but with an ε₂ of 13 that is too damped to count as a plasmon. The lowest zero that is sharp, or has little loss, is the plasmon at 16.15 eV.", "Up to 8 eV, the mean ε₂ of the transitions between bands has a local peak of 20 at 2.2 eV. For light polarised along c, the ε₂ of the transitions between bands is already over 1 at 0.3 eV, the lowest energy that is looked at, so no onset is given. A clear window, in which it stays under 1 just above the plasmon, is looked for only where the plasmon lies under 5 eV.", "At 633 nm, depending on the polarisation, it reflects 48% across c and 50% along c, a contrast of 2 points.", "The absorption of a small sphere of it in water has no strong, clear peak between 0.5 and 5 eV, but rises to 77 μm² per μm³ by 5 eV. The sphere's plasmon needs ε₁ near −3.5 and a small ε₂.", "From 1.48 eV to 1.81 eV, ε₁ is negative for one polarisation and positive for another, and that is the widest of several such stretches. But to count as hyperbolic it has to be larger in size than ε₂ in both, and no such range is 0.05 eV wide. Within that stretch it comes nearest at 1.73 eV, where ε is −2.1 + 13i across c and 2.2 + 16i along c.", "The remaining notes are on the crystal's structure and ground state.", "The crystal lies 11 meV per atom above another structure of this formula, one built by analogy with a form of LuNiGa, in space group Pnma."]}, "run_times": {"this_property": ["r²SCAN single point with independent-particle optics (9 atoms, 588 k-points, 76 empty bands): 30 min on 4 vCPUs (AMD EPYC)."]}}